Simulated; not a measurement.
{"formula": "BeSiP2", "space_group": "I-42d", "property": "point defect", "of": {"defect": "interstitial Be"}, "method": {"name": "r²SCAN supercell at one k-point, searched from several starting structures in PBEsol, corrected for its size, and set against HSE06's band edges", "program": "VASP 6.6.1, with our DFT code for the band edges and the permittivity, and pydefect 0.10.1 for the correction"}, "notes": ["Charges from +2 to −2 were calculated, in a supercell of 48 atoms whose images lie 9.6 Å apart. There, at one mean-value k-point, away from Γ, VASP relaxed eleven defect structures with PBEsol, and then, with r²SCAN, the best at each charge that the defect held. A relaxation stops, often at its first step in the second functional, once it is predicted to gain under 4 meV more in the first or 8 meV in the second, and that gain is counted. One that runs out of steps may have up to 50 meV left. The size correction (after Kumagai and Oba) uses a static permittivity of 9.7 to 10.1 by axis.", "The remaining notes are on the crystal's structure and ground state.", "The gap in r²SCAN is typically 20 to 30% too narrow, by our tests."], "caution": "Some of these results are doubtful; see the notes after them.", "values": {"host_band_gap_eV": 1.87, "stable_charges": [2, 1, 0], "transition_levels": [{"charges": "+2/+1", "above_valence_band_eV": 1.2, "below_conduction_band_eV": 0.68}, {"charges": "+1/0", "above_valence_band_eV": 1.56, "below_conduction_band_eV": 0.31}], "formation_energy_with_fermi_level_at_valence_band_top_eV": {"+2": 0.37, "+1": 1.56, "0": 3.12, "-1": 5.49}, "formation_energy_with_fermi_level_in_mid_gap_eV": 2.24, "growth_for_these_energies": {"favours_the_defect": "most", "chemical_potentials_from_elements_at_0_K_eV": {"Be": 0.0}, "in_equilibrium_with": ["elemental Be"]}, "opposite_growth": {"chemical_potentials_from_elements_at_0_K_eV": {"Be": -1.34}, "in_equilibrium_with": ["solid SiP₂ from the Materials Project"], "adds_to_formation_energy_eV": 1.34}, "unpaired_electrons": {"+2": 0, "+1": 1, "0": 0}, "capture_of_a_carrier": {"charge_before": 1, "captures": "hole", "zero_phonon_line_eV": 1.2, "relaxation_energy_eV": 0.47, "mean_phonon_energy_meV": null, "huang_rhys_factor": null, "classical_barrier_to_nonradiative_capture_eV": null, "emission_peak_if_radiative_eV": 0.73, "emission_width_at_300_K_eV": 0.38}}, "structure": {"cell": {"a": 5.117, "c": 10.201}, "sites": [["Be", "4a", 0, 0, 0], ["Si", "4b", 0, 0, 0.5], ["P", "8d", 0.2367, 0.25, 0.125]], "relaxed_in": "r²SCAN", "starting_structure": "a calculated one from the Alexandria database"}, "ground_state": {"method": "r²SCAN", "program": "our DFT code", "energy_above_hull_meV_per_atom": 0, "magnetic_order": "none"}, "notes_on_the_results": {"notes": ["Aligned by the mean electrostatic potential, HSE06's valence-band top lies 0.33 eV below r²SCAN's, and its conduction-band bottom 0.07 eV above r²SCAN's, whose gap is 1.47 eV with the supercell's settings. Unless it is said below, a deep level stays put while those edges move, so its depth changes by that edge's shift.", "No negative state was found to be stable in the gap (though the crossing (0/−1) lies only 0.49 eV inside the conduction band).", "At a charge of +2, it has 4 P at 2.19 to 2.23 Å, 3 Be at 2.49 to 2.58 Å and 1 Si at 2.68 Å. At a charge of +1, with one unpaired electron and 49% of the atoms' spin on one Be, it has 2 Be at 2.04 to 2.25 Å, 3 P at 2.19 to 2.44 Å and 2 Si at 2.47 to 2.52 Å. At a charge of 0, it has 2 Be at 2.04 to 2.28 Å, 3 P at 2.17 to 2.46 Å and 2 Si at 2.38 Å.", "At a charge of +1 the defect can capture a hole from the valence-band top, which frees 1.20 eV. The atoms then rearrange, by 7.4 amu^½ Å in mass-weighted distance, and give 0.47 eV to phonons, so the emission peaks at 0.73 eV. Of that relaxation, 0.06 eV is the correction for the cell's size, mostly for the ions' polarisation beyond it. The motion and its forces are only those within the cell. An atom moves by 1.5 Å or more, so that distance is too long if a like site lies nearer. By the forces that set off that motion, the phonons' mean energy is 27 meV, and so the Huang–Rhys factor is 17. That makes the band 0.27 eV wide at half its height in the cold, and 0.38 eV at 300 K. The two states' parabolas cross 0.29 eV up, which is the classical barrier to capture without light. Any error in HSE06's gap passes into these energies. One pair of parabolas doesn't describe so long a move, so the phonons' energy, the Huang–Rhys factor and the barrier can't be trusted. In our tests in GaN, this method's emission peaks were 0.15 to 0.9 eV too low.", "With the Fermi level at the valence-band top, the formation energy is 8.17 eV at a charge of −2. By these runs that charge is never stable, and in a larger cell the defect may not keep it.", "At a charge of −1, where it isn't stable, the last carriers may be the band's own, which only so small a cell holds near the defect. Each charge's spin was chosen at a k-point that splits degenerate levels, and in PBEsol unless another came close there, so a higher one may be the true one. Only its likeliest places were calculated, so a lower one may have been missed. Only the nearest neighbours are listed, so longer bonds may be left out."], "on_the_method": {"known_error": "This sort of defect wasn't checked systematically, but donors' levels deeper than 0.1 eV were 0.4 eV from measured ones on average, and anion vacancies' 0.6 eV; formation energies were 0.5 eV off for Schottky and Frenkel pairs, nearly all in halides, and a like calculation of neutral oxygen vacancies was 0.8 eV off."}}, "run_times": {"this_property": ["Our DFT code, r²SCAN single point (8 atoms, 75 k-points): 4 s on 4 vCPUs (Intel Xeon 6975P-C).", "Our DFT code, HSE06 single point with band energies (8 atoms, 147 k-points, bands at 2 k-points): 4.2 min on 16 vCPUs (Intel Xeon).", "Our DFT code, r²SCAN single point with band energies (8 atoms, 147 k-points, bands at 4 k-points): 6 s on 4 vCPUs (Intel Xeon).", "Our DFT code, r²SCAN DFPT Γ-point phonons, permittivity and Born charges with their ground state (8 atoms, 200 k-points, 600-point k-mesh for the density and further k-points of its own for the field's response): 17 s on 16 vCPUs (AMD EPYC).", "pydefect, finite-size charge corrections, 14 runs: 2 to 3 s each on 4 vCPUs (AMD EPYC), summing to 32 s.", "Its runs, timed or not, include those on the perfect crystal, and any on an element, but not those behind its hull of competing phases."]}}